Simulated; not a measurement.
{"material": "amorphous Cu₅₁Si₂₆Nb₂₃", "family": "amorphous metals", "design": {"base": "Cu", "second": "Nb", "second_percent": 23, "third": "Si", "third_percent": 26, "fourth": null, "fourth_percent": 0}, "nominal_atomic_percent": {"Cu": 51.0, "Nb": 23.0, "Si": 26.0}, "method": "One cell of this glass, which learned potentials quenched from the melt and DFT then relaxed. One cell's values scatter about the glass's. So fast a quench leaves more disorder than a real glass has, and the composition may really crystallise or unmix. VASP then calculated the cells in r²SCAN at one k-point, without spin. A cell counts as relaxed if no force is over 0.15 eV/Å. A learned potential proposes how the ions follow a strain, and directions in which it slides are pinned. That can leave one cell's modulus a fifth too high. The moduli are Voigt's averages, an upper bound. Neighbours are counted within the mean of their solid-angle shells, and their means are over the atoms. The mean bond length averages each kind of bond's median. The formation energy is from the elements' crystals and molecules, whose runs had their own cutoff and k-meshes, with no correction.", "check_against_measurements": {"summary": "Against measurements on amorphous metals, this method's mean error, and its root-mean-square error in a change, were: density 3% high and 9% (31 cases); Young's modulus 9% low and 17% (58 cases, and 2 with no value). Over amorphous materials of all sorts, they were 1% high and 2% for 50 bond lengths, and 1% high and 13% for 53 coordination numbers. No formation energy or thermal conductivity was compared. Magnetisations were compared almost only for alloys rich in Fe, Co and Ni. The spins start parallel, so a dilute alloy can keep a moment here and really be no ferromagnet, as Co₄₅Y₅₅ did, with 0.12 T.", "properties": {"density": {"bar": "missed, with an error in a change of 9%, against a bar of 5.5% and 80% for predicting no change", "least_change_taken_as_resolved": "10%"}, "Young's modulus": {"bar": "missed, with an error in a change of 17% (20% among films), against a bar of 11% and 81% for predicting no change", "least_change_taken_as_resolved": "22%"}}}, "caution": "Some of these results are doubtful; see the notes after them.", "atoms_in_the_cell": {"Cu": 51, "Nb": 23, "Si": 26}, "density_g_per_cm3": 7.442, "mean_coordination": 11.74, "mean_bond_length_angstrom": 2.663, "formation_energy_ev_per_atom": -0.114, "failures": ["It gave no elastic constants. The learned potential, which proposes the ions' moves, kept sliding into other minima."], "structure_from_the_learned_potential": {"cubic_cell_side_angstrom": 11.084, "positions_angstrom": {"Cu": [[5.17, 8.326, 8.598], [0.98, 0.777, 0.465], [4.145, 4.237, 6.06], [9.996, 1.939, 7.76], [3.386, 7.809, 0.909], [2.986, 5.991, 9.907], [0.655, 9.585, 10.345], [8.008, 1.983, 0.492], [1.597, 8.077, 5.504], [7.506, 4.556, 3.919], [0.211, 0.999, 5.773], [7.29, 8.107, 7.625], [7.312, 2.435, 9.316], [9.716, 3.396, 9.974], [5.64, 0.382, 2.531], [8.53, 4.014, 7.637], [10.341, 4.876, 6.162], [2.471, 4.137, 0.56], [6.225, 9.213, 3.751], [5.931, 3.868, 7.716], [3.298, 7.461, 7.255], [5.252, 6.917, 10.657], [4.893, 2.24, 3.858], [9.982, 5.922, 8.495], [3.86, 8.487, 4.874], [1.331, 10.444, 4.19], [4.297, 10.847, 4.521], [0.815, 2.065, 9.473], [6.444, 3.495, 1.815], [2.405, 11.009, 9.584], [2.03, 8.553, 2.956], [0.743, 4.799, 10.085], [1.284, 5.98, 7.417], [2.056, 1.2, 7.496], [4.139, 9.6, 2.431], [1.039, 5.908, 4.705], [10.93, 9.669, 6.161], [4.838, 7.159, 3.115], [3.142, 0.933, 2.318], [5.121, 4.826, 3.788], [0.515, 4.916, 2.018], [0.063, 10.051, 1.874], [5.508, 1.562, 0.438], [4.402, 5.444, 1.435], [0.046, 7.541, 1.885], [0.678, 7.229, 9.639], [3.16, 1.884, 10.816], [2.502, 6.225, 2.715], [8.289, 6.186, 6.372], [1.332, 8.79, 7.922], [2.662, 10.219, 6.333]], "Nb": [[6.79, 10.73, 7.968], [9.457, 0.196, 9.941], [6.887, 0.457, 5.047], [5.653, 6.627, 6.084], [7.333, 6.015, 9.116], [8.624, 8.293, 2.424], [0.584, 1.807, 3.146], [5.139, 4.108, 10.422], [4.745, 10.062, 10.752], [9.568, 11.04, 3.938], [7.4, 8.566, 10.376], [1.548, 3.371, 6.041], [2.614, 3.686, 3.594], [9.222, 3.731, 2.076], [9.581, 6.156, 3.704], [4.536, 1.616, 6.547], [9.078, 2.585, 5.093], [7.096, 6.074, 1.472], [8.401, 8.792, 5.425], [9.557, 6.235, 0.128], [7.821, 10.559, 1.506], [9.63, 8.755, 8.526], [3.076, 3.617, 8.499]], "Si": [[9.094, 0.016, 6.638], [9.758, 8.936, 0.17], [7.485, 1.981, 7.079], [6.971, 0.212, 10.353], [4.759, 5.794, 8.381], [7.767, 4.222, 10.928], [2.399, 10.12, 0.96], [10.781, 8.614, 3.984], [7.683, 1.77, 2.966], [0.274, 10.942, 8.217], [10.972, 4.012, 4.074], [9.895, 1.033, 1.452], [5.714, 9.287, 6.107], [0.294, 2.995, 0.603], [2.555, 1.275, 4.842], [5.974, 8.469, 1.432], [4.949, 1.74, 9.153], [0.187, 3.913, 8.084], [6.324, 3.29, 5.395], [4.186, 10.558, 8.129], [4.196, 3.05, 1.673], [2.943, 8.434, 9.627], [1.524, 6.399, 0.579], [7.106, 6.896, 4.04], [10.471, 7.258, 6.28], [3.305, 6.121, 4.99]]}}, "structure_relaxed_by_dft": {"cubic_cell_side_angstrom": 11.087, "positions_angstrom": {"Cu": [[5.215, 8.21, 8.551], [0.925, 0.831, 0.499], [4.154, 4.184, 5.985], [9.828, 1.805, 7.931], [3.452, 7.929, 0.94], [2.927, 6.03, 9.676], [0.784, 9.691, 10.261], [8.083, 1.948, 0.464], [1.63, 8.127, 5.368], [7.53, 4.669, 4.021], [0.12, 1.024, 5.866], [7.371, 8.027, 7.62], [7.208, 2.389, 9.318], [9.68, 3.362, 10.011], [5.567, 0.93, 2.658], [8.56, 3.971, 7.703], [10.327, 4.917, 6.164], [2.449, 3.998, 0.47], [6.227, 9.219, 3.734], [5.963, 3.878, 7.636], [3.288, 7.352, 7.198], [5.243, 6.889, 10.643], [4.55, 2.363, 4.145], [9.976, 5.985, 8.489], [3.916, 8.503, 4.853], [1.282, 10.511, 4.265], [4.196, 10.872, 4.505], [0.86, 2.118, 9.505], [6.499, 3.429, 1.847], [2.487, 0.103, 9.5], [2.286, 8.894, 2.896], [0.738, 4.781, 10.009], [1.266, 5.86, 7.582], [2.03, 1.245, 7.433], [4.444, 9.911, 2.242], [1.045, 5.916, 4.826], [10.92, 9.663, 6.163], [4.87, 7.141, 3.09], [2.98, 1.014, 2.473], [5.123, 4.765, 3.652], [0.526, 4.997, 2.015], [0.204, 10.026, 1.864], [5.625, 1.59, 0.372], [4.214, 5.491, 1.393], [0.199, 7.543, 1.775], [0.599, 7.273, 9.894], [3.196, 1.77, 11.059], [2.408, 6.492, 2.823], [8.299, 6.135, 6.324], [1.227, 8.507, 7.858], [2.594, 10.164, 6.413]], "Nb": [[6.829, 10.65, 7.968], [9.524, 0.096, 10.028], [6.843, 0.454, 5.026], [5.705, 6.627, 6.028], [7.32, 5.967, 9.123], [8.668, 8.425, 2.344], [0.436, 1.79, 3.189], [5.074, 4.069, 10.409], [4.785, 10.018, 10.627], [9.546, 10.965, 3.951], [7.498, 8.543, 10.361], [1.504, 3.427, 6.047], [2.469, 3.804, 3.56], [9.198, 3.786, 2.062], [9.65, 6.225, 3.634], [4.611, 1.568, 6.658], [9.083, 2.607, 5.167], [7.132, 6.024, 1.497], [8.425, 8.78, 5.4], [9.522, 6.105, 0.184], [7.437, 10.628, 1.627], [9.668, 8.817, 8.526], [3.116, 3.513, 8.518]], "Si": [[9.04, 0.035, 6.562], [9.965, 8.743, 0.077], [7.405, 1.96, 7.071], [7.036, 0.138, 10.332], [4.802, 5.734, 8.332], [7.672, 4.152, 10.908], [2.528, 10.294, 0.882], [10.839, 8.629, 3.918], [7.836, 1.785, 3.032], [0.308, 10.934, 8.176], [10.925, 4.054, 4.082], [9.79, 0.813, 1.503], [5.778, 9.252, 6.061], [0.228, 3.056, 0.642], [2.467, 1.326, 4.945], [6.01, 8.385, 1.369], [4.78, 1.42, 9.272], [11.075, 3.802, 8.053], [6.358, 3.221, 5.324], [4.221, 10.37, 8.071], [4.24, 3.076, 1.773], [2.904, 8.499, 9.551], [1.781, 6.267, 0.587], [7.165, 6.967, 3.984], [10.51, 7.275, 6.289], [3.367, 6.112, 4.935]]}}, "notes_on_the_results": {"known_limit": "This method's moduli of metallic glasses are probably too high for r²SCAN, because DFT's stresses are taken along the ions' moves that a learned potential proposes. "}, "run_times": ["melt and quench on the learned potential PET-MAD-S 1.6 (with VASP's single points, to correct its pressure), 6 runs (100 atoms): 3,291 to 10,455 s each on 4 vCPUs (AMD EPYC, Intel Xeon).", "r²SCAN relaxation in VASP, 6 runs (100 atoms): 1,037 to 3,025 s each on 16 vCPUs (AMD EPYC, Intel Xeon).", "r²SCAN elastic constants in VASP, 5 runs (100 atoms): 1,471 to 2,105 s each on 16 vCPUs (AMD EPYC, Intel Xeon).", "r²SCAN elastic constants in VASP, with no result: 1,828 s on 16 vCPUs (AMD EPYC)."]}